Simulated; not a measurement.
{"subject": "A step of wet etching: the Si–N bond of Si(NH₂)₃–NH₂, attacked in water by HF₂⁻, with 4 further water molecules", "context": "The cluster is a free molecule that stands for one site of silicon nitride, with no lattice to hold it. The etchant is met in buffered and dilute HF. Clusters and etchants are crossed systematically, so this needn't be a workable etch, and one step's rate isn't a film's etch rate.", "cluster_smiles": "N[Si:1](N)(N)[NH2:2]", "etchant_smiles": "[F-:3].F", "numbered_atoms": "1 is the centre, 2 leaves it, and 3 or an atom like it attacks. Protons on N, O, S and halogens are free to move, so the names are of the starting forms.", "total_charge": -1, "method": {"search": "A learned potential (OrbMol-v2), with a correction for the solvent that we fitted to DFT, searched at random for the complexes, intermediates and saddles, with protons passing directly or by way of the other molecules. It kept only paths on which the named etchant breaks the named bond, though a water may bind the centre too, and which leave the cluster's other bonds whole. So an attack by another of the molecules, on another bond or on a capping group may be faster. Most of that search ran on a quicker network that we taught to copy the potential, which then refined the lowest. All structures are closed shells, so no path by way of radicals, or of the solid's own electrons and holes, was searched.", "structures_and_vibrations": "B3LYP-D4 in PySCF, in a C-PCM continuum of water with SMD's radii (but at least 2 Å for metals), then converged the lowest candidates, followed each saddle downhill to both its ends by relaxations in short steps, and gave the vibrations, by differences of its forces. Its basis is def2-SVP on H to F, and def2-TZVP on heavier atoms without the main groups' f functions, with diffuse functions on N, chalcogens and halogens. Every structure, vibration and energy here is from DFT or beyond. ", "energies": "Final energies are single points by PySCF, in the def2-TZVPD basis with density fitting, in SMD's continuum of water at 25 °C, with SMD18's radii for Br and I and at least 2 Å for each metal. Elements past Kr have def2's scalar-relativistic core potentials, and there is no other relativity, no spin–orbit coupling and no counterpoise correction. The second continuum is C-PCM, with 1.2 times the van der Waals radii (1.32 Å for H, and at least 2.4 Å for metals) and no surface tensions. The values in a vacuum are on the same structures. There most ions with two or more negative charges don't bind their last electrons, which only the basis holds in. CCSD(T) is a composite estimate of its basis limit in a vacuum, with ωB97M-V's solvation energy added: Hartree–Fock in quadruple zeta, MP2's correlation extrapolated from triple and quadruple zeta (both by PySCF), and Psi4's DLPNO-CCSD(T) less its local MP2 in triple zeta, with its normal cut-offs, but for a tight one on pairs and looser ones on triples. The bases are jun-cc-pV(n+d)Z for H, B to F and Al to Cl, cc-pwCVnZ for the d block, and aug-cc-pwCVnZ less its highest diffuse shell for the heavier p block, with core potentials from Cu on. The d block's outer cores and the heavier p block's d shells are correlated, and other cores are frozen. On 14 small reactions of ours, the local approximation was 0.014 eV (0.6% of their mean size) from canonical CCSD(T) on average, and at most 0.04 eV (3%), and bound every complex a little too weakly.", "charges_and_bond_orders": "Charges, Wiberg's bond orders (both in intrinsic atomic orbitals) and frontier levels are ωB97M-V's in SMD. Atoms are numbered by their lines in that point's own structure, and angles are in degrees.", "free_energies": "A free energy adds to each method's energy the zero-point and thermal terms of a rigid rotor and harmonic oscillator, with Grimme's free-rotor entropy for soft modes, at 1 mol/L. Each state is the lowest arrangement that was found for it, with no symmetry number or entropy of conformers, so values are for one bond. Changes of conformer and of hydrogen bonds, the moves of protons away from an intermediate's centre or within the reactants' and products' complexes, and a metal's uptake of water are all taken to be fast.", "barriers_and_rates": "The barrier is the largest rise in free energy along the path, from the separate reactants, their complex, or any intermediate that is reached before that rise's top. B3LYP-D4, with estimated thermal terms, judges which minima off the path are so reached. But where such a minimum seemed deep enough to raise the barrier, and its way in lay within about 30 kJ/mol of that top, ωB97M-V at 25 °C settles it for all methods. Every method's barrier is along the path that is lowest by ωB97M-V, which needn't be its own lowest. Rates are Eyring's, with no tunnelling or recrossing. The continuum is that of pure water at 25 °C at every temperature, which is a rough stand-in for a hot or concentrated bath, and its own entropy is counted in the energy. Bringing molecules together costs a gas's entropy here, so a barrier from the separate reactants probably grows too fast with temperature, by roughly 15 kJ/mol in 100 K, and these rates give no reliable activation energy."}, "known_errors": "These calculations missed their check against measurements, in every method. On 31 measured rates of molecules in water, ωB97M-V's barriers are 13 kJ/mol (17%) off on average, which is over a hundredfold in rate. It orders 49 of 53 clearly different pairs of molecules' rates rightly, but its differences are about as far off as the measured ones are large. Against 19 etch rates of Si, Ge and their compounds, each taken as one site's barrier, it's 27 kJ/mol (30%) off, and orders only 16 of 21 clear pairs rightly, so it doesn't predict selectivities. Its 22 activation energies are 30 kJ/mol (51%) too low on average. No molecule tested an oxidation, fluoride's attack on Si, or any bond of Si or Ge but Si–O, and nothing tested HfO₂, ZrO₂, a low-k film or any III–V compound but AlN. For Si–N bonds, ωB97M-V's barriers are 38 kJ/mol (40%) too low on average against six etch rates of silicon nitride, and they wrongly make it faster than silica in dilute HF. In our own tests, three new searches in place of the one, with an earlier and less thorough way of following them up, moved 102 barriers by 4 kJ/mol (6%) on average, 13 of them by over 10, and by at most 26. Converging and vibrating the structures again in a triple-zeta basis on every atom moved 21 smaller cases' barriers by 1.2 kJ/mol (1.4%) on average, and by at most 4. The forces leave out the grid's response. Adding it, on a finer grid, moved 34 structures' free energies by 0.3 kJ/mol on average (0.4% of a typical barrier), and by at most 3.", "separate_reactants": {"about": "The zero of every level is the cluster alone at 1 mol/L, and the etchant together with its waters at 1 mol/L, each in the continuum. The etchant's waters are arranged as in a further search, for forms with fewer hydrogen bonds, whose softer vibrations lower the free energy. ", "cluster": {"centre": "Si2", "centre's_charge": 1.73, "centre's_neighbours": [{"atoms": "Si2–N5", "group": "NH₂, which leaves", "length_ang": 1.724, "bond_order": 0.8, "charge": -1.06, "hydrogen_bonds_accepted": 0}, {"atoms": "Si2–N1", "group": "NH₂", "length_ang": 1.724, "bond_order": 0.8, "charge": -1.06, "hydrogen_bonds_accepted": 0, "angle_from_the_leaving_atom": 103}, {"atoms": "Si2–N3", "group": "NH₂", "length_ang": 1.724, "bond_order": 0.8, "charge": -1.06, "hydrogen_bonds_accepted": 0, "angle_from_the_leaving_atom": 103}, {"atoms": "Si2–N4", "group": "NH₂", "length_ang": 1.724, "bond_order": 0.8, "charge": -1.06, "hydrogen_bonds_accepted": 0, "angle_from_the_leaving_atom": 123}], "highest_filled_eV": -9.204, "lowest_empty_eV": 0.841}, "etchant_with_its_waters": {"molecules": "HF₂⁻ + 4 H₂O", "highest_filled_eV": -11.241, "imaginary_modes_counted_as_real_per_cm": ["29i", "7i"]}}, "mechanism": "associative: the centre takes a new group, and the bond breaks afterwards", "lowest_path_found": [{"point": "the reactants' complex", "molecules": "SiH₉N₄⁺ + 2 F⁻ + 4 H₂O", "free_energy_at_25_C_kJ_per_mol": {"ωB97M-V": 18.0, "PBE0-D3(BJ)": 6.7, "r²SCAN-D4": 4.2, "LC-ωPBE-D3(BJ)": 13.1, "ωB97M-V in C-PCM": 32.0}, "energy_without_thermal_terms_by_ωB97M-V_kJ_per_mol": -65.2, "centre": "Si2", "centre's_charge": 1.78, "centre's_neighbours": [{"atoms": "Si2–N5", "group": "NH₂, which leaves", "length_ang": 1.702, "bond_order": 0.85, "charge": -1.03, "hydrogen_bonds_accepted": 1}, {"atoms": "Si2–N1", "group": "NH₃", "length_ang": 1.823, "bond_order": 0.57, "charge": -0.83, "hydrogen_bonds_accepted": 0, "angle_from_the_leaving_atom": 103}, {"atoms": "Si2–N3", "group": "NH₂", "length_ang": 1.692, "bond_order": 0.87, "charge": -1.05, "hydrogen_bonds_accepted": 0, "angle_from_the_leaving_atom": 109}, {"atoms": "Si2–N4", "group": "NH₂", "length_ang": 1.72, "bond_order": 0.81, "charge": -1.02, "hydrogen_bonds_accepted": 1, "angle_from_the_leaving_atom": 117}]}, {"point": "saddle 1", "what": "Between the two ends of its descents, Si2–F6 forms.", "unstable_mode_per_cm": "158i", "that_mode_mostly_changes": ["Si2–F6"], "free_energy_at_25_C_kJ_per_mol": {"ωB97M-V": 39.5, "PBE0-D3(BJ)": 37.7, "r²SCAN-D4": 29.0, "LC-ωPBE-D3(BJ)": 38.6, "ωB97M-V in C-PCM": 54.9}, "energy_without_thermal_terms_by_ωB97M-V_kJ_per_mol": -51.0, "centre": "Si2", "centre's_charge": 1.75, "centre's_neighbours": [{"atoms": "Si2–N5", "group": "NH₃, which leaves", "length_ang": 1.845, "bond_order": 0.55, "charge": -0.79, "hydrogen_bonds_accepted": 0}, {"atoms": "Si2–N1", "group": "NH₂", "length_ang": 1.722, "bond_order": 0.8, "charge": -1.01, "hydrogen_bonds_accepted": 1, "angle_from_the_leaving_atom": 108}, {"atoms": "Si2–N3", "group": "NH₂", "length_ang": 1.698, "bond_order": 0.87, "charge": -1.03, "hydrogen_bonds_accepted": 0, "angle_from_the_leaving_atom": 117}, {"atoms": "Si2–N4", "group": "NH₂", "length_ang": 1.748, "bond_order": 0.76, "charge": -1.03, "hydrogen_bonds_accepted": 1, "angle_from_the_leaving_atom": 96}, {"atoms": "Si2–F6", "group": "F", "length_ang": 2.371, "bond_order": 0.15, "charge": -0.7, "hydrogen_bonds_accepted": 2, "angle_from_the_leaving_atom": 76}]}, {"point": "intermediate 1", "what": "an adduct", "molecules": "SiH₉N₄F + F⁻ + 4 H₂O", "free_energy_at_25_C_kJ_per_mol": {"ωB97M-V": -16.9, "PBE0-D3(BJ)": -22.7, "r²SCAN-D4": -29.7, "LC-ωPBE-D3(BJ)": -17.5, "ωB97M-V in C-PCM": -8.7}, "energy_without_thermal_terms_by_ωB97M-V_kJ_per_mol": -115.4, "note": "It's the same molecule as intermediate 2, but for its conformer and any protons away from the centre, with a like group named as the one that leaves. So no saddle need be crossed between them.", "centre": "Si2", "centre's_charge": 1.77, "centre's_neighbours": [{"atoms": "Si2–N5", "group": "NH₃, which leaves", "length_ang": 2.014, "bond_order": 0.41, "charge": -0.78, "hydrogen_bonds_accepted": 0}, {"atoms": "Si2–N1", "group": "NH₂", "length_ang": 1.756, "bond_order": 0.74, "charge": -1.01, "hydrogen_bonds_accepted": 1, "angle_from_the_leaving_atom": 87}, {"atoms": "Si2–N3", "group": "NH₂", "length_ang": 1.755, "bond_order": 0.74, "charge": -1.01, "hydrogen_bonds_accepted": 1, "angle_from_the_leaving_atom": 88}, {"atoms": "Si2–N4", "group": "NH₂", "length_ang": 1.754, "bond_order": 0.74, "charge": -1.02, "hydrogen_bonds_accepted": 1, "angle_from_the_leaving_atom": 89}, {"atoms": "Si2–F6", "group": "F", "length_ang": 1.723, "bond_order": 0.48, "charge": -0.66, "hydrogen_bonds_accepted": 0, "angle_from_the_leaving_atom": 178}]}, {"point": "saddle 2", "what": "Between the two ends of its descents, Si2–N5 breaks.", "unstable_mode_per_cm": "98i", "that_mode_mostly_changes": ["Si2–N5"], "free_energy_at_25_C_kJ_per_mol": {"ωB97M-V": 7.0, "PBE0-D3(BJ)": 4.7, "r²SCAN-D4": -3.5, "LC-ωPBE-D3(BJ)": 13.5, "ωB97M-V in C-PCM": 12.6}, "energy_without_thermal_terms_by_ωB97M-V_kJ_per_mol": -85.9, "centre": "Si2", "centre's_charge": 1.81, "centre's_neighbours": [{"atoms": "Si2–N5", "group": "NH₃, which leaves", "length_ang": 2.565, "bond_order": 0.17, "charge": -0.82, "hydrogen_bonds_accepted": 0}, {"atoms": "Si2–N1", "group": "NH₂", "length_ang": 1.726, "bond_order": 0.79, "charge": -1.01, "hydrogen_bonds_accepted": 1, "angle_from_the_leaving_atom": 78}, {"atoms": "Si2–N3", "group": "NH₂", "length_ang": 1.746, "bond_order": 0.75, "charge": -1.02, "hydrogen_bonds_accepted": 1, "angle_from_the_leaving_atom": 175}, {"atoms": "Si2–N4", "group": "NH₂", "length_ang": 1.726, "bond_order": 0.79, "charge": -1.01, "hydrogen_bonds_accepted": 1, "angle_from_the_leaving_atom": 78}, {"atoms": "Si2–F6", "group": "F", "length_ang": 1.644, "bond_order": 0.58, "charge": -0.6, "hydrogen_bonds_accepted": 0, "angle_from_the_leaving_atom": 79}]}, {"point": "the products' complex", "molecules": "SiH₈N₃OF + NH₃ + F⁻ + 3 H₂O", "free_energy_at_25_C_kJ_per_mol": {"ωB97M-V": -67.7, "PBE0-D3(BJ)": -66.7, "r²SCAN-D4": -80.2, "LC-ωPBE-D3(BJ)": -65.0, "ωB97M-V in C-PCM": -61.0}, "energy_without_thermal_terms_by_ωB97M-V_kJ_per_mol": -151.1, "centre": "Si2", "centre's_charge": 1.81, "centre's_neighbours": [{"atoms": "Si2–N5", "group": "NH₃, which leaves", "length_ang": 5.44, "bond_order": 0, "charge": -0.84, "hydrogen_bonds_accepted": 1}, {"atoms": "Si2–N1", "group": "NH₃", "length_ang": 2.024, "bond_order": 0.4, "charge": -0.78, "hydrogen_bonds_accepted": 0}, {"atoms": "Si2–N3", "group": "NH₂", "length_ang": 1.727, "bond_order": 0.8, "charge": -1.05, "hydrogen_bonds_accepted": 0}, {"atoms": "Si2–N4", "group": "NH₂", "length_ang": 1.756, "bond_order": 0.72, "charge": -1.02, "hydrogen_bonds_accepted": 1}, {"atoms": "Si2–F6", "group": "F", "length_ang": 1.716, "bond_order": 0.48, "charge": -0.67, "hydrogen_bonds_accepted": 0}, {"atoms": "Si2–O10", "group": "OH", "length_ang": 1.673, "bond_order": 0.71, "charge": -0.95, "hydrogen_bonds_accepted": 0}]}], "barrier": {"at_25_C_kJ_per_mol": {"ωB97M-V": 39.5, "PBE0-D3(BJ)": 37.7, "r²SCAN-D4": 29.0, "LC-ωPBE-D3(BJ)": 38.6, "ωB97M-V in C-PCM": 54.9}, "range_over_the_methods_kJ_per_mol": 25.9, "that_range_as_percent_of_ωB97M-V's_barrier": 66, "by_ωB97M-V_it_runs": "from the separate reactants to saddle 1", "its_parts_by_ωB97M-V_kJ_per_mol": {"energy_in_a_vacuum": -8.6, "the_continuum": -42.4, "zero_point_energy": 26.6, "thermal_enthalpy": -8.3, "minus_T_times_entropy": 72.2}, "the_same_rise_by_the_structures'_B3LYP-D4_kJ_per_mol": 38.4}, "rates": [{"celsius": 25, "barrier_by_ωB97M-V_kJ_per_mol": 39.5, "log10_of_the_rate_per_second_with_1_mol_per_L_of_etchant": {"ωB97M-V": 5.9, "PBE0-D3(BJ)": 6.2, "r²SCAN-D4": 7.7, "LC-ωPBE-D3(BJ)": 6.0, "ωB97M-V in C-PCM": 3.2}, "log10_of_the_dilute_rate_constant_from_the_separate_reactants_by_ωB97M-V_L_per_mol_s": 5.9}, {"celsius": 80, "barrier_by_ωB97M-V_kJ_per_mol": 52.5, "log10_of_the_rate_per_second_with_1_mol_per_L_of_etchant": {"ωB97M-V": 5.1, "PBE0-D3(BJ)": 5.4, "r²SCAN-D4": 6.7, "LC-ωPBE-D3(BJ)": 5.2, "ωB97M-V in C-PCM": 2.8}}], "another_path": {"mechanism": "associative: the centre takes a new group, and the bond breaks afterwards", "points": ["the reactants' complex", {"point": "saddle 3", "what": "Between the two ends of its descents, Si2–F6 forms.", "unstable_mode_per_cm": "149i", "that_mode_mostly_changes": ["Si2–F6"], "free_energy_at_25_C_kJ_per_mol": {"ωB97M-V": 40.2, "PBE0-D3(BJ)": 36.2, "r²SCAN-D4": 27.0, "LC-ωPBE-D3(BJ)": 40.7, "ωB97M-V in C-PCM": 52.5}, "energy_without_thermal_terms_by_ωB97M-V_kJ_per_mol": -55.6, "centre": "Si2", "centre's_charge": 1.76, "centre's_neighbours": [{"atoms": "Si2–N5", "group": "NH₂, which leaves", "length_ang": 1.721, "bond_order": 0.8, "charge": -1.01, "hydrogen_bonds_accepted": 1}, {"atoms": "Si2–N1", "group": "NH₃", "length_ang": 1.839, "bond_order": 0.55, "charge": -0.79, "hydrogen_bonds_accepted": 0, "angle_from_the_leaving_atom": 111}, {"atoms": "Si2–N3", "group": "NH₂", "length_ang": 1.743, "bond_order": 0.76, "charge": -1.02, "hydrogen_bonds_accepted": 1, "angle_from_the_leaving_atom": 102}, {"atoms": "Si2–N4", "group": "NH₂", "length_ang": 1.699, "bond_order": 0.86, "charge": -1.04, "hydrogen_bonds_accepted": 0, "angle_from_the_leaving_atom": 126}, {"atoms": "Si2–F6", "group": "F", "length_ang": 2.45, "bond_order": 0.14, "charge": -0.76, "hydrogen_bonds_accepted": 1, "angle_from_the_leaving_atom": 78}]}, {"point": "intermediate 2", "what": "an adduct", "molecules": "SiH₉N₄F + F⁻ + 4 H₂O", "free_energy_at_25_C_kJ_per_mol": {"ωB97M-V": -14.7, "PBE0-D3(BJ)": -21.0, "r²SCAN-D4": -27.9, "LC-ωPBE-D3(BJ)": -15.7, "ωB97M-V in C-PCM": -4.3}, "energy_without_thermal_terms_by_ωB97M-V_kJ_per_mol": -114.1, "note": "It's the same molecule as intermediate 1, but for its conformer and any protons away from the centre, with a like group named as the one that leaves. So no saddle need be crossed between them.", "centre": "Si2", "centre's_charge": 1.77, "centre's_neighbours": [{"atoms": "Si2–N5", "group": "NH₂, which leaves", "length_ang": 1.754, "bond_order": 0.75, "charge": -1.01, "hydrogen_bonds_accepted": 1}, {"atoms": "Si2–N1", "group": "NH₃", "length_ang": 2.009, "bond_order": 0.41, "charge": -0.78, "hydrogen_bonds_accepted": 0, "angle_from_the_leaving_atom": 88}, {"atoms": "Si2–N3", "group": "NH₂", "length_ang": 1.762, "bond_order": 0.73, "charge": -1.0, "hydrogen_bonds_accepted": 1, "angle_from_the_leaving_atom": 119}, {"atoms": "Si2–N4", "group": "NH₂", "length_ang": 1.752, "bond_order": 0.74, "charge": -1.02, "hydrogen_bonds_accepted": 1, "angle_from_the_leaving_atom": 123}, {"atoms": "Si2–F6", "group": "F", "length_ang": 1.722, "bond_order": 0.48, "charge": -0.66, "hydrogen_bonds_accepted": 0, "angle_from_the_leaving_atom": 91}]}, "intermediate 1", "saddle 2", "the products' complex"], "barrier_at_25_C_kJ_per_mol": {"ωB97M-V": 40.2, "PBE0-D3(BJ)": 36.2, "r²SCAN-D4": 27.0, "LC-ωPBE-D3(BJ)": 40.7, "ωB97M-V in C-PCM": 52.5}}, "net_reaction": {"about": "That bond's reaction with the neutral reagent, between separate molecules in the continuum with no explicit water, each at 1 mol/L but for water, which is pure. Against eight measured equilibria, ωB97M-V's net reactions are 28 kJ/mol (109%) too favourable for the four in which HF replaces a borate's OH, and 6 (47%) off on average for the rest. Against the NBS tables (Wagman et al., J. Phys. Chem. Ref. Data 11, Suppl. 2, 1982), ωB97M-V in SMD hydrates a lone HF 14 kJ/mol (43%) too weakly, and a water 4 kJ/mol (16%) too strongly, which by itself makes the side with HF too high.", "smiles": "F + N[Si](N)(N)N >> N + N[Si](N)(N)F", "free_energy_at_25_C_kJ_per_mol": {"ωB97M-V": -97.4, "PBE0-D3(BJ)": -93.3, "r²SCAN-D4": -100.8, "LC-ωPBE-D3(BJ)": -94.6, "CCSD(T)": -95.3, "ωB97M-V in C-PCM": -98.0}, "energy_without_thermal_terms_by_ωB97M-V_kJ_per_mol": -91.0}, "starts_in_the_search": 9800, "series": ["Si–NH₂, with NH₂ or OH on the centre, in which what changes is the number of OH groups on the centre", "Si–NH₂, with NH₂ or F on the centre, in which what changes is the number of F groups on the centre", "Si–NH₂, with NH₂ or NHSiH₃ on the centre, in which what changes is the number of NHSiH₃ groups on the centre", "Si(NH₂)₃ bound to N, in which what changes is the group that leaves", "Si(NH₂)₃–NH₂ with each etchant"], "structures_ang": {"the separate cluster": ["N -1.198 -1.166 0.421", "Si 0.000 -0.001 -0.001", "N 0.064 1.573 0.702", "N -0.334 0.322 -1.661", "N 1.466 -0.730 0.536", "H -1.166 -1.616 1.333", "H -2.162 -1.032 0.125", "H -0.646 2.262 0.464", "H 0.356 1.682 1.670", "H -0.529 -0.448 -2.296", "H 0.169 1.063 -2.143", "H 2.333 -0.197 0.517", "H 1.647 -1.711 0.332"], "the reactants' complex": ["N 0.025 -1.086 0.550", "Si 1.471 0.022 0.481", "N 2.867 -0.805 0.001", "N 1.544 0.605 2.097", "N 1.051 1.149 -0.723", "F -2.333 0.232 0.796", "F -0.548 -2.395 -1.678", "O -1.155 1.471 2.859", "O 0.564 -0.506 -3.122", "O -2.978 -1.381 -1.285", "O -1.787 2.277 -0.732", "H 0.101 -1.762 1.319", "H -0.880 -0.565 0.701", "H 3.475 -1.265 0.675", "H 2.976 -1.190 -0.936", "H 1.694 -0.081 2.840", "H 2.159 1.404 2.266", "H 1.776 1.789 -1.045", "H 0.142 1.625 -0.688", "H -0.123 -1.651 -0.340", "H -0.224 1.238 2.645", "H -1.669 1.034 2.139", "H 0.764 0.122 -2.394", "H 0.131 -1.262 -2.644", "H -2.095 -1.786 -1.472", "H -2.809 -0.784 -0.521", "H -2.100 2.052 -1.620", "H -2.040 1.498 -0.167"], "saddle 1": ["N -2.137 0.598 -0.140", "Si -0.536 0.518 -0.768", "N 0.422 1.902 -0.998", "N -0.626 -0.103 -2.399", "N 0.281 -0.964 -0.032", "F -0.099 1.142 1.478", "F 2.882 -0.718 -0.389", "O -2.647 -1.710 1.525", "O 2.581 0.968 1.666", "O 2.192 -0.658 -2.960", "O -0.975 -0.382 3.369", "H 1.339 -0.916 -0.159", "H -2.872 0.746 -0.832", "H 0.780 2.425 -0.206", "H 1.027 1.962 -1.812", "H -0.929 0.561 -3.113", "H -1.141 -0.972 -2.541", "H -0.035 -1.837 -0.469", "H 0.098 -1.040 0.971", "H -2.287 1.198 0.669", "H -2.074 -1.379 2.252", "H -2.554 -0.997 0.849", "H 1.600 1.072 1.640", "H 2.773 0.366 0.905", "H 1.226 -0.489 -2.855", "H 2.529 -0.676 -2.028", "H -0.614 0.237 2.668", "H -0.203 -0.855 3.710"], "intermediate 1": ["N -0.908 0.898 -0.578", "Si 0.727 1.265 -0.055", "N 2.082 0.767 -1.054", "N 0.944 1.945 1.547", "N 0.760 -0.572 0.768", "F 0.680 2.813 -0.811", "F -1.826 -0.967 1.706", "O -1.990 -2.866 -0.021", "O 1.331 -1.073 -3.096", "O -1.521 1.361 2.934", "O -1.323 -1.300 -2.254", "H -1.156 -0.459 -1.740", "H -1.482 0.401 0.107", "H 2.587 1.528 -1.506", "H 1.539 -0.724 1.414", "H 1.187 2.934 1.576", "H 1.531 1.445 2.213", "H 0.837 -1.294 0.046", "H -0.124 -0.772 1.278", "H -1.432 1.702 -0.919", "H -1.933 -2.149 0.680", "H -1.328 -3.525 0.235", "H 1.589 -0.397 -2.416", "H 0.397 -1.276 -2.862", "H -0.694 1.656 2.478", "H -1.701 0.480 2.518", "H -1.536 -1.947 -1.543", "H 2.761 0.127 -0.644"], "saddle 2": ["N 1.069 -1.355 0.426", "Si -0.641 -1.403 0.657", "N -0.720 -1.007 2.356", "N -1.762 -0.245 0.036", "N -0.437 -1.767 -1.874", "F -1.221 -2.935 0.519", "F 1.064 2.911 0.606", "O 0.293 1.673 2.812", "O 0.812 1.113 -2.823", "O 2.411 0.983 -0.523", "O -0.926 2.296 -0.966", "H 1.614 -1.440 1.285", "H 1.474 -1.954 -0.289", "H -1.649 -0.944 2.774", "H -0.127 -1.550 2.984", "H -2.278 -0.481 -0.808", "H -2.408 0.134 0.730", "H -0.047 -0.930 -2.319", "H 0.174 -2.550 -2.117", "H 1.950 1.752 -0.087", "H -0.039 0.772 2.583", "H 0.570 2.098 1.959", "H 0.100 1.569 -2.318", "H 1.505 1.015 -2.129", "H 1.920 0.195 -0.182", "H -1.335 -1.957 -2.324", "H -1.185 1.416 -0.598", "H -0.182 2.590 -0.370"], "the products' complex": ["N -1.018 1.281 -0.212", "Si 0.374 1.643 1.212", "N -0.650 2.906 1.796", "N 1.533 1.864 -0.088", "N 1.057 -3.747 0.948", "F 1.562 1.986 2.402", "F -0.540 -0.974 -1.910", "O -1.048 -1.989 0.465", "O 2.031 -0.689 -1.272", "O 0.208 0.083 1.790", "O -2.357 0.077 -3.442", "H -1.922 1.036 0.203", "H -0.775 0.503 -0.851", "H -0.431 3.392 2.660", "H -1.616 3.042 1.517", "H 2.395 2.340 0.174", "H 1.204 2.254 -0.970", "H 1.101 -0.858 -1.563", "H 0.818 -4.663 1.334", "H 1.582 -3.922 0.087", "H -0.901 -1.686 -0.468", "H -2.800 0.727 -2.878", "H -1.188 2.103 -0.799", "H 1.954 0.181 -0.804", "H 1.713 -3.315 1.604", "H -0.307 -0.592 1.287", "H -1.661 -0.330 -2.856", "H -0.319 -2.652 0.634"], "saddle 3": ["N -0.499 -0.605 0.977", "Si 1.023 0.420 1.085", "N 2.226 -0.835 0.962", "N 1.094 1.055 2.660", "N 1.274 1.305 -0.369", "F -0.875 1.968 1.084", "F -1.062 -1.879 -1.365", "O 1.487 -2.669 -1.147", "O -0.315 0.371 -2.554", "O -3.464 -0.778 -0.915", "O -2.292 1.797 -1.069", "H -0.670 -1.073 0.050", "H -0.502 -1.349 1.684", "H 2.331 -1.449 1.770", "H 3.158 -0.534 0.674", "H 1.949 0.974 3.204", "H 0.520 1.850 2.926", "H 2.226 1.298 -0.735", "H 0.895 2.249 -0.381", "H -1.296 0.016 1.167", "H 1.775 -2.051 -0.430", "H 0.537 -2.438 -1.283", "H 0.305 0.679 -1.847", "H -0.616 -0.508 -2.212", "H -2.626 -1.265 -1.100", "H -3.173 0.162 -0.915", "H -1.655 1.396 -1.699", "H -1.759 1.894 -0.225"], "intermediate 2": ["N 1.161 -0.784 0.035", "Si -0.087 0.079 1.350", "N -0.750 0.968 -0.018", "N 1.302 0.757 2.176", "N -0.719 -1.515 1.721", "F -1.202 0.814 2.438", "F 1.797 1.255 -1.725", "O 0.402 -0.077 -3.500", "O 2.360 2.746 0.371", "O -2.703 -2.410 -0.106", "O -2.014 -0.440 -1.997", "H 1.931 -1.300 0.471", "H 0.666 -1.453 -0.562", "H -0.047 1.316 -0.677", "H -1.351 1.747 0.248", "H 2.166 0.217 2.204", "H 1.122 1.136 3.104", "H -0.091 -2.312 1.629", "H -1.207 -1.585 2.613", "H 1.572 -0.075 -0.608", "H -0.455 -0.229 -3.050", "H 0.936 0.443 -2.841", "H 1.988 2.146 1.064", "H 2.181 2.244 -0.467", "H -2.577 -1.796 -0.860", "H -2.029 -2.091 0.551", "H -2.738 0.109 -2.334", "H -1.614 0.086 -1.230"]}, "run_times": ["search by a learned potential (OrbMol-v2) plus a model of solvation (28 atoms): 887 s on 32 vCPUs (AMD EPYC).", "convergence of saddles, with the descents to their ends, by B3LYP-D4 in C-PCM water, in PySCF, 3 runs (28 atoms): 387 to 593 s each on 8 vCPUs (AMD EPYC, Intel Xeon).", "relaxation of the lowest candidates by B3LYP-D4 in C-PCM water, in PySCF, 4 runs (28 atoms): 314 to 517 s each on 8 vCPUs (AMD EPYC, Intel Xeon).", "vibrations by B3LYP-D4 in C-PCM water, in PySCF, 7 runs (28 atoms): 807 to 1,350 s each on 16 vCPUs (AMD EPYC, Intel Xeon).", "search by a learned potential (OrbMol-v2) plus a model of solvation, 3 runs (11 to 15 atoms): 122 to 422 s each on 16 vCPUs (AMD EPYC).", "relaxation of the lowest candidates by B3LYP-D4 in C-PCM water, in PySCF, 5 runs (2 to 15 atoms): 12 to 178 s each on 4 vCPUs (AMD EPYC, Intel Xeon).", "vibrations by B3LYP-D4 in C-PCM water, in PySCF, 5 runs (2 to 15 atoms): 7 to 337 s each on 4 vCPUs (AMD EPYC).", "search by a learned potential (OrbMol-v2) plus a model of solvation, 2 runs (2 to 4 atoms): 11 to 14 s each on 4 vCPUs (AMD EPYC).", "def2-TZVPD single points in PySCF, in four functionals in SMD water, and in ωB97M-V also in C-PCM and a vacuum, 12 runs (2 to 28 atoms): 11 to 910 s each on 4 vCPUs (AMD EPYC, Intel Xeon)."]}